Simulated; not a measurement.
{"formula": "V3O5", "space_group": "P-1", "property": "phonon spectrum", "method": {"name": "harmonic phonons by finite displacements in r²SCAN+U", "program": "The DFT code for the forces and phonopy 4.13 for the interpolation, with our own scripts for the force constants and sums", "known_error": "In our tests of r²SCAN on magnetic insulators, mostly with a U, the highest optical frequency at Γ, without any longitudinal shift, was typically 1% from the measured one and at worst 35% (17 crystals), and the entropy, which lacks the spins' part, up to 22% too low (4)."}, "notes": ["The force constants are from frozen waves at 8 distinct wavevectors, on a superlattice that is at least 10 Å across.", "The LO–TO splitting is from Born charges and ε∞ found by perturbation theory with PBEsol+U, on the crystal as relaxed in PBEsol+U, with a U of 2.4 eV on V, so the longitudinal modes and the highest frequency are less sure than the rest.", "The optical frequencies at Γ are without the shift of the longitudinal modes.", "The sums over the modes are given whether or not the crystal survives to each temperature, and leave out anharmonicity, thermal expansion and the spins' part.", "An instability between the calculated wavevectors could be missed, as could a weak one to a uniform strain.", "The Debye temperature is that of a Debye spectrum with the same mean frequency, and can lie far from the usual one, which rests on the sound waves.", "The dispersion's lines are in the reciprocal axes of the conventional cell, and run from Γ up to the wave that doubles the primitive cell. A point with * is interpolated, which is least sure for the lowest branches, and can make a real mode imaginary. At ζ = 0 the longitudinal modes have their shift for that direction.", "Wavevectors q are in the reciprocal axes of the conventional cell.", "The remaining notes are on the crystal's structure and ground state.", "In our tests on oxides, the gap in r²SCAN with a U missed measured ones by 0.5 eV on average, and was about as often too wide as too narrow.", "r²SCAN+U can choose the wrong magnetic order, or give one to a crystal that really has none.", "With a U, an order of the d orbitals can distort a crystal far more than it really does."], "caution": "Some of these results are doubtful; see the notes after them.", "values": {"has_imaginary_modes": false, "highest_frequency_cm-1": 750, "optical_frequencies_at_gamma_cm-1": [175, 180, 180, 201, 222, 223, 231, 244, 261, 283, 289, 297, 305, 305, 315, 333, 336, 343, 356, 362, 367, 382, 389, 396, 415, 431, 439, 451, 460, 460, 483, 494, 497, 508, 524, 541, 557, 562, 566, 594, 595, 640, 649, 685, 713], "highest_longitudinal_frequency_at_gamma_cm-1": 737, "frequencies_at_zone_boundary_cm-1": {"q = (0, 1/2, 0)": [94, 129, 151, 157, 159, 202, 202, 205, 233, 248, 251, 267, 268, 277, 289, 302, 310, 319, 324, 341, 346, 350, 361, 366, 375, 399, 402, 409, 427, 434, 441, 463, 470, 487, 491, 497, 517, 519, 556, 564, 566, 585, 590, 606, 636, 668, 698, 750], "q = (0, 0, 1/2)": [101, 109, 113, 114, 180, 189, 202, 218, 222, 224, 263, 264, 279, 287, 289, 299, 308, 311, 311, 324, 364, 364, 374, 378, 382, 388, 412, 414, 429, 433, 442, 446, 462, 482, 492, 503, 518, 535, 549, 567, 576, 576, 615, 616, 643, 653, 708, 718], "q = (0, 1/2, 1/2)": [129, 145, 153, 156, 181, 195, 199, 203, 231, 235, 262, 262, 277, 279, 286, 297, 309, 313, 340, 342, 357, 361, 365, 368, 392, 394, 402, 408, 417, 428, 448, 455, 463, 475, 482, 496, 504, 524, 539, 544, 574, 575, 602, 628, 644, 662, 717, 741], "q = (1/2, 1/2, 0)": [131, 131, 162, 167, 168, 185, 205, 211, 220, 226, 242, 257, 259, 284, 286, 291, 300, 310, 321, 337, 347, 354, 371, 380, 386, 399, 401, 416, 416, 437, 465, 467, 477, 487, 488, 504, 508, 518, 534, 553, 576, 580, 609, 640, 650, 655, 690, 704], "q = (1/2, 1/2, 1/2)": [138, 149, 162, 163, 196, 196, 199, 208, 216, 238, 240, 250, 272, 272, 276, 280, 304, 327, 341, 344, 345, 346, 360, 383, 387, 388, 404, 415, 424, 434, 442, 450, 480, 485, 486, 500, 512, 513, 540, 553, 576, 577, 625, 634, 652, 660, 689, 707], "q = (1/2, 0, 0)": [138, 144, 160, 165, 175, 176, 198, 211, 213, 229, 231, 262, 265, 276, 284, 294, 302, 322, 325, 333, 337, 365, 372, 376, 383, 391, 413, 414, 423, 431, 444, 459, 467, 481, 485, 506, 514, 521, 548, 559, 567, 599, 609, 628, 634, 639, 714, 721], "q = (1/2, 0, 1/2)": [144, 156, 162, 169, 182, 183, 208, 208, 217, 235, 248, 262, 271, 272, 287, 289, 292, 309, 331, 338, 354, 357, 363, 367, 387, 390, 410, 415, 419, 436, 443, 451, 460, 479, 492, 495, 502, 514, 548, 558, 582, 587, 611, 633, 643, 648, 705, 723]}, "dispersion_cm-1": {"(ζ, 0, 0)": {"ζ = 0": [0, 0, 0, 175, 180, 184, 201, 222, 226, 232, 244, 261, 283, 289, 297, 305, 309, 327, 333, 336, 345, 358, 362, 371, 389, 391, 398, 415, 431, 441, 460, 460, 482, 487, 494, 508, 513, 541, 546, 557, 562, 566, 595, 605, 640, 654, 713, 713], "ζ = 1/4*": [80, 83, 151, 163, 177, 188, 196, 207, 218, 230, 245, 255, 261, 280, 292, 298, 314, 324, 327, 340, 347, 355, 368, 378, 386, 393, 408, 409, 427, 438, 448, 464, 473, 481, 491, 506, 515, 526, 549, 555, 565, 594, 598, 608, 639, 652, 708, 722], "ζ = 1/2": [138, 144, 160, 165, 175, 176, 198, 211, 213, 229, 231, 262, 265, 276, 284, 294, 302, 322, 325, 333, 337, 365, 372, 376, 383, 391, 413, 414, 423, 431, 444, 459, 467, 481, 485, 506, 514, 521, 548, 559, 567, 599, 609, 628, 634, 639, 714, 721]}, "(0, ζ, 0)": {"ζ = 0": [0, 0, 0, 175, 180, 181, 201, 222, 223, 231, 244, 261, 284, 289, 297, 305, 311, 324, 333, 336, 343, 361, 362, 375, 389, 389, 412, 415, 431, 440, 456, 460, 467, 489, 494, 508, 524, 534, 541, 557, 562, 568, 595, 601, 640, 652, 713, 737], "ζ = 1/4*": [65, 77, 147, 155, 167, 196, 202, 212, 215, 231, 248, 257, 278, 290, 293, 309, 314, 318, 325, 339, 347, 353, 366, 375, 383, 392, 402, 411, 427, 441, 450, 461, 471, 481, 493, 503, 520, 532, 546, 560, 563, 576, 595, 604, 643, 652, 707, 745], "ζ = 1/2": [94, 129, 151, 157, 159, 202, 202, 205, 233, 248, 251, 267, 268, 277, 289, 302, 310, 319, 324, 341, 346, 350, 361, 366, 375, 399, 402, 409, 427, 434, 441, 463, 470, 487, 491, 497, 517, 519, 556, 564, 566, 585, 590, 606, 636, 668, 698, 750]}, "(0, 0, ζ)": {"ζ = 0": [0, 0, 0, 175, 180, 180, 202, 222, 223, 231, 244, 261, 283, 289, 297, 305, 307, 321, 333, 336, 343, 362, 362, 371, 382, 389, 398, 415, 431, 440, 453, 460, 480, 488, 494, 508, 524, 541, 557, 562, 565, 582, 595, 596, 640, 654, 706, 713], "ζ = 1/4*": [55, 58, 108, 146, 159, 191, 200, 216, 226, 250, 250, 262, 283, 285, 292, 294, 307, 314, 323, 331, 357, 362, 368, 379, 380, 391, 402, 417, 426, 435, 447, 457, 470, 487, 493, 507, 514, 544, 548, 562, 576, 577, 603, 611, 640, 655, 707, 716], "ζ = 1/2": [101, 109, 113, 114, 180, 189, 202, 218, 222, 224, 263, 264, 279, 287, 289, 299, 308, 311, 311, 324, 364, 364, 374, 378, 382, 388, 412, 414, 429, 433, 442, 446, 462, 482, 492, 503, 518, 535, 549, 567, 576, 576, 615, 616, 643, 653, 708, 718]}}, "density_of_states": {"bin_width_cm-1": 40, "percent_of_modes": [0, 0, 2, 4, 7, 7, 8, 8, 8, 9, 8, 7, 9, 5, 5, 4, 4, 3, 1]}, "mean_frequency_cm-1": 389, "mean_frequency_by_element_cm-1": {"V": 298, "O": 444}, "debye_temperature_of_the_mean_frequency_K": 747, "widest_gap_cm-1": 17, "branch_groups": [{"branches": 46, "range_cm-1": [0, 668], "kinetic_energy_percent": {"O": 62, "V": 38}}, {"branches": 2, "range_cm-1": [685, 750], "kinetic_energy_percent": {"O": 82, "V": 18}}], "zero_point_energy_meV_per_atom": 72.4, "vibrational_free_energy_meV_per_atom": {"50 K": 72, "100 K": 72, "200 K": 66, "298 K": 54, "600 K": -20, "1000 K": -172}, "vibrational_entropy_J_per_K_mol_atoms": {"50 K": 0.4, "100 K": 2.4, "200 K": 8.9, "298 K": 15.4, "600 K": 30.1, "1000 K": 42.2}, "isochoric_heat_capacity_J_per_K_mol_atoms": {"50 K": 1.1, "100 K": 5.4, "200 K": 13.9, "298 K": 18.5, "600 K": 23.0, "1000 K": 24.2}, "isochoric_specific_heat_at_298_K_J_per_g_K": 0.634, "mean_on_site_force_constant_N_per_m": {"V": 320, "O": 207}, "rms_displacement_along_one_axis_at_298_K_Å": {"V": 0.059, "O": 0.071}, "rms_displacement_along_one_axis_at_0_K_Å": {"V": 0.037, "O": 0.053}, "rms_displacement_by_axis_at_298_K_Å": {"V": {"a": 0.058, "b": 0.058, "c": 0.059}, "O": {"a": 0.068, "b": 0.071, "c": 0.072}}}, "measured": ["Measured on V3O5 (P2/c): standard entropy 163 J/(mol K) (298 K).", "Measured on V3O5 (P2/c): standard entropy 154.91 J/(mol K) (298 K)."], "structure": {"cell": {"a": 5.086, "b": 5.62, "c": 6.948, "alpha": 108.93, "beta": 90.8, "gamma": 116.69}, "sites": [["V", "1a", 0, 0, 0], ["V", "1b", 0, 0, 0.5], ["V", "2i", 0.3618, 0.733, 0.2758], ["V", "2i", 0.3721, 0.738, 0.7769], ["O", "2i", 0.0502, 0.3957, 0.1647], ["O", "2i", 0.1926, 0.9921, 0.2485], ["O", "2i", 0.2673, 0.8333, 0.5516], ["O", "2i", 0.3471, 0.3728, 0.6613], ["O", "2i", 0.4168, 0.1532, 0.939]], "relaxed_in": "r²SCAN+U (U = 1 eV on V)", "starting_structure": "a calculated one from the Materials Project"}, "ground_state": {"method": "r²SCAN+U", "program": "dft", "energy_above_hull_meV_per_atom": 0, "magnetic_order": "ferromagnetic"}, "notes_on_the_results": {"notes": ["The zone's boundary is listed only where a wave doubles the cell. The softest mode there has 75% of its kinetic energy on V and 25% on O, and moves the atoms mostly along c. V moves furthest.", "The forces are those of its calculated ferromagnetic order at 0 K.", "Its d or f orbitals are ordered, and how its modes split depends on which of their states the search found.", "The remaining notes are on the crystal's structure and ground state.", "The crystal's relaxation began in space group C2/c with 16 atoms in the primitive cell, and didn't keep that symmetry.", "The gap depends on the magnetic order: on the k-points of the final runs in r²SCAN+U, an order with opposed spins at +9.7 meV per V has a gap about 0.3 eV wider than the given order's."]}, "run_times": {"this_property": ["r²SCAN+U single point, 234 runs (spin-polarised): from 89 s (32 atoms, 192 k-points) to 11 min (64 atoms, 96 k-points) on 16 vCPUs (AMD EPYC), summing to 23 h.", "PBEsol+U single point, 3 runs (spin-polarised): from 31 s to 51 s (both of those: 32 atoms, 32 k-points) on 4 vCPUs (Intel Xeon 6975P-C), summing to 2.1 min.", "PBEsol+U single point, 2 runs (32 atoms, spin-polarised): 4 s (120 k-points) and 5 s (144 k-points) on one H100 GPU.", "PBEsol+U search for the lowest filling of the orbitals (32 atoms, 12 k-points, spin-polarised, light settings): 2.9 min on 4 vCPUs (AMD EPYC 9R45).", "PBEsol+U relaxation (32 atoms, 60 k-points, spin-polarised, 9 steps): 5.4 min on 4 vCPUs (Intel Xeon Platinum 8488C).", "PBEsol+U single point with band energies (16 atoms, 280 k-points, bands at 437 k-points, spin-polarised): 28 s on 16 vCPUs (AMD EPYC).", "PBEsol+U single point with band energies, 2 runs (16 atoms, 280 k-points, spin-polarised): 4 s (bands at 60 k-points) and 4 s (bands at 61 k-points) on one H100 GPU.", "PBEsol+U DFPT permittivity and Born charges with their ground state (16 atoms, 280 k-points, 384-point k-mesh for the field's response in a reduced basis, spin-polarised): 6.1 min on one H100 GPU.", "phonopy, phonon spectrum and thermal properties from given force constants (16 atoms): 9 s on 4 vCPUs (AMD EPYC).", "phonopy, phonon density of states from given force constants (16 atoms): 4 s on 4 vCPUs (AMD EPYC).", "phonopy, phonon dispersion from given force constants (16 atoms): 2 s on 4 vCPUs (AMD EPYC).", "Together these used 368 vCPU-hours and 6.4 min of an H100."]}}